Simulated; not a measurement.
{"formula": "Na2Sn3Br8", "space_group": "C2/m", "property": "spin–orbit splittings at the band edges", "method": {"name": "r²SCAN with spin–orbit coupling", "program": "dft", "known_error": "In our tests on 11 semiconductors with no atom heavier than tellurium, r²SCAN's split-off energies were typically 5% under the measured ones (in Carrier and Wei, arXiv:cond-mat/0403409), while its gaps are usually too narrow, and its spin splittings have had only one test against measurement (Sakano et al., arXiv:1205.3005)."}, "notes": ["The bands, and so the gap, were made self-consistent with spin–orbit coupling, with no atom moved.", "The crystal has an inversion, which with time reversal keeps every level twofold, so no band's spins are split.", "Coordinates of k are in the reciprocal axes of the conventional cell.", "The remaining notes are on the crystal's structure and ground state.", "The gap of a halide in r²SCAN+rVV10 is typically 25 to 35% too narrow, by our tests."], "caution": "The crystal's structure or ground state is in some doubt; see the notes after the results.", "structure": {"cell": {"a": 13.538, "b": 8.486, "c": 7.361, "beta": 91.32}, "sites": [["Na", "4i", 0.2761, 0, 0.982], ["Sn", "2a", 0, 0, 0], ["Sn", "4h", 0, 0.2513, 0.5], ["Br", "4i", 0.1375, 0, 0.3186], ["Br", "4i", 0.3813, 0, 0.6419], ["Br", "8j", 0.131, 0.2382, 0.8318]], "relaxed_in": "r²SCAN+rVV10", "starting_structure": "a calculated one from the Alexandria database"}, "values": {"r²SCAN_gap_without_the_coupling_eV": 2.71, "r²SCAN_gap_with_the_coupling_eV": 2.64, "valence_top_at": "near k = (1, 0.17, 0)", "conduction_bottom_at": "zone-boundary point k = (1, 0, 0)", "valence_spin_splitting_meV": 0, "valence_spin_splitting_coefficient_α_eV_Å": 0, "conduction_spin_splitting_meV": 0, "conduction_spin_splitting_coefficient_α_eV_Å": 0}, "ground_state": {"method": "r²SCAN+rVV10", "program": "dft", "energy_above_hull_meV_per_atom": 52, "magnetic_order": "none"}, "notes_on_the_results": {"notes": ["Without the coupling, neither edge is a threefold level that lies clear of the other bands, so no split-off energy is given.", "The remaining notes are on the crystal's structure and ground state.", "The crystal's relaxation moved far from the starting structure."]}, "run_times": {"this_property": ["r²SCAN single point, 2 runs (13 atoms): 18 s (24 k-points) and 39 s (90 k-points) on 4 vCPUs (Intel Xeon).", "r²SCAN single point with band energies, 2 runs (13 atoms, 24 k-points): 5 s (bands at 36 k-points) and 12 s (bands at 66 k-points) on 16 vCPUs (Intel Xeon).", "r²SCAN+SOC single point with band energies (13 atoms, 24 k-points, with a search for the band edges over many further k-points): 17 s on 16 vCPUs (Intel Xeon).", "Together these used 13 vCPU-minutes."]}}